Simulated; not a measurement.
{"series": "Decomposition of Rh(L)3 in the gas", "what_changes": "the ligand L", "about": "These values are gathered from the members' own records, and the series may have further members that aren't given here. A pair of members is compared in the methods that have both. The methods disagree on it if two put it in opposite orders, each by more than any stated margin, and it's otherwise too close to tell if one is within that margin. Signs are counted likewise. A percentage is null where the mean size is within the margin. Agreement between methods doesn't show that they're right.", "quantities": [{"quantity": "log10 of the forward rate per second of the first step of decomposition, or of a ceiling on it, at 300 °C", "methods_and_checks": ["Single points in Gaussian bases in the DFT code, on PBE0-D3(BJ) structures, for the single steps that a search with the learned potential OrbMol-v2 found likeliest. Saddles have transition-state theory's rates, and bonds that break without one a ceiling, from rejoining at every collision. The rates are for 10 Pa of the vapour in 100 Pa of N2, and are forward ones alone, so less is lost where the products rejoin. Surfaces, chains and routes of several steps aren't counted, and can be far faster. Against 5 measured rates of silanes' and aluminium alkyls' eliminations at high pressure, the rates were off by a mean factor of 18.1 in ωB97M-V, 19.8 in PBE0-D3(BJ) and 86.0 in r²SCAN-D4. As free-energy barriers, in ωB97M-V, 8 differences between them of over 0.2 eV (0.68 on average) were 29% off, and 100% had the right sign. So ωB97M-V missed our pass mark (tenfold, with differences under 50% off and 85% right in sign). No transition metal's rate was checked, nor the slowing at low pressure."], "members": [{"member": "Rh(CH2CHCH2)3", "note": "In ωB97M-V at 300 °C the fastest is Rh(CH2CHCH2)3 → Rh(CH2CHCH2) + CH2CHCH2CH2CHCH2, which has the rate of its saddle. It's for single molecules, with no oligomer counted. Its own record has doubts.", "ωB97M-V": 1.6, "PBE0-D3(BJ)": 1.6, "r²SCAN-D4": 1.0, "ωB97M(2)": -2.7, "CCSD(T)": -1.0}, {"member": "Rh(acac)3", "note": "In ωB97M-V at 300 °C the fastest is Rh(acac)3 → Rh(acac)2 + acac, which has only a ceiling. It's for single molecules, with no oligomer counted.", "ωB97M-V": -3.0, "PBE0-D3(BJ)": -2.9, "r²SCAN-D4": -5.8, "ωB97M(2)": -5.9}, {"member": "RhCl3", "note": "In ωB97M-V at 300 °C the fastest is RhCl3 → RhCl2 + Cl, which has only a ceiling. The vapour is then mostly oligomers, whose own channels weren't calculated, so this is only the route through the few single molecules, and not the vapour's rate. Its own record has doubts.", "ωB97M-V": -7.0, "PBE0-D3(BJ)": -7.2, "r²SCAN-D4": -9.7, "ωB97M(2)": -9.7, "CCSD(T)": -8.1}, {"member": "RhF3", "note": "In ωB97M-V at 300 °C the fastest is RhF3 → RhF2 + F, which has only a ceiling. It's for single molecules, with no oligomer counted. Its own record has doubts.", "ωB97M-V": -8.8, "PBE0-D3(BJ)": -9.8, "r²SCAN-D4": -14.3, "ωB97M(2)": -10.0, "CCSD(T)": -9.2}, {"member": "RhI3", "note": "In ωB97M-V at 300 °C the fastest is RhI3 → RhI2 + I, which has only a ceiling. It's for single molecules, with no oligomer counted. Its own record has doubts.", "ωB97M-V": -1.2, "PBE0-D3(BJ)": -2.5, "r²SCAN-D4": -3.7, "ωB97M(2)": -5.2, "CCSD(T)": -4.5}], "agreement": {"margin": 0.5, "all methods": {"on_each_member's_sign": {"agree": 4, "disagree": 1}, "on_each_pair's_order": {"agree": 8, "disagree": 0, "too_close_to_tell": 2}}, "PBE0-D3(BJ) against ωB97M-V": {"on_each_member's_sign": {"agree": 5, "disagree": 0}, "on_each_pair's_order": {"agree": 9, "disagree": 0, "too_close_to_tell": 1}, "mean_difference": -0.48, "mean_absolute_difference_as_percent_of_the_mean_size": 12.0, "mean_absolute_difference_in_changes_between_members_as_percent_of_their_mean_size": 14.3}, "r²SCAN-D4 against ωB97M-V": {"on_each_member's_sign": {"agree": 5, "disagree": 0}, "on_each_pair's_order": {"agree": 10, "disagree": 0}, "mean_difference": -2.82, "mean_absolute_difference_as_percent_of_the_mean_size": 65.3, "mean_absolute_difference_in_changes_between_members_as_percent_of_their_mean_size": 38.0}, "ωB97M(2) against ωB97M-V": {"on_each_member's_sign": {"agree": 4, "disagree": 1}, "on_each_pair's_order": {"agree": 9, "disagree": 0, "too_close_to_tell": 1}, "mean_difference": -3.02, "mean_absolute_difference_as_percent_of_the_mean_size": 69.9, "mean_absolute_difference_in_changes_between_members_as_percent_of_their_mean_size": 28.2}, "CCSD(T) against ωB97M-V": {"on_each_member's_sign": {"agree": 3, "disagree": 1}, "on_each_pair's_order": {"agree": 6, "disagree": 0}, "mean_difference": -1.85, "mean_absolute_difference_as_percent_of_the_mean_size": 39.8, "mean_absolute_difference_in_changes_between_members_as_percent_of_their_mean_size": 27.6}}}]}